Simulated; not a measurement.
{"formula": "Ba3Ag4Au2", "space_group": "C2/m", "property": "surface energy and work function", "of": {"face": "(0 1 0)", "termination": "Ba3Ag4Au2, with Ba3Ag4Au2 at 2.41 Å beneath it as cut"}, "method": {"name": "r²SCAN on a slab", "program": "dft", "known_error": "In our r²SCAN tests, work functions were 0.2 eV too low on average and up to 0.7 (37 faces of 16 crystals), and five elements' mean surface energies within 21% of measurement; compounds' are untested."}, "notes": ["The surface stress is rough: in our test on one face of a metal, it went from 0.8 to 1.9 N/m with the mesh and the thickness.", "The cut breaks 14.7 Ba–Ag (3.52 to 3.54 Å), 7.4 Ba–Au (3.51 to 3.52 Å), 3.7 Ag–Au (2.80 Å) and 1.8 Ag–Ag (2.79 Å) bonds per nm², for the two new faces together.", "The slab is bare and stoichiometric. A learned potential (PET-OMat) chose its cut and starting positions, from which r²SCAN relaxed it. A reconstruction may have been missed, and no other thickness was tried.", "The values leave out spin–orbit coupling."], "structure": {"cell": {"a": 12.045, "b": 4.83, "c": 9.442, "beta": 106.98}, "sites": [["Ba", "2a", 0, 0, 0], ["Ba", "4i", 0.3303, 0, 0.3374], ["Ag", "4i", 0.051, 0, 0.3863], ["Ag", "4i", 0.2767, 0, 0.9439], ["Au", "4i", 0.3911, 0, 0.7242]], "relaxed_in": "r²SCAN", "starting_structure": "a calculated one from the Alexandria database", "slab": {"atoms": 45, "thickness_A": 12.1, "surface_cell": {"a": 9.44, "b": 12.05, "gamma": 73.0}}}, "values": {"surface_energy_J_per_m2": 0.68, "work_function_eV": 2.96, "tensile_surface_stress_averaged_over_directions_N_per_m": 0.4, "outer_atoms_move_out_from_slab_middle_A": {"Ba": -0.2, "Ag": 0.02, "Au": -0.1}}, "ground_state": {"method": "r²SCAN", "program": "dft", "energy_above_hull_meV_per_atom": 0, "magnetic_order": "none"}, "run_times": {"this_property": ["The learned potential PET-OMat, first guess at the structure, which DFT may not use (9 atoms): 6 s on 4 vCPUs (AMD EPYC).", "The learned potential PET-OMat, screening and relaxations of candidate slabs, 3 runs (at most 112 atoms): from 47 s (1 face) to 4.9 min (17 faces) on 16 vCPUs (AMD EPYC), summing to 6.6 min.", "r²SCAN relaxation in a fixed cell, 3 runs (cell with vacuum, 4 steps): from 21 s (18 atoms, 64 k-points) to 1.9 min (45 atoms, 12 k-points) on 16 vCPUs (Intel Xeon), summing to 3.3 min.", "r²SCAN single point, 6 runs: from 32 s (9 atoms, 1,152 k-points) to 2.0 min (9 atoms, 810 k-points) on 16 vCPUs (Intel Xeon), summing to 8.0 min.", "Together these used 4.8 vCPU-hours.", "These runs were for 3 cuts of its faces together."]}}